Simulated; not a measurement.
{"material": "P4₁2₁2 SiO₂(001) on P4₂/mnm MoO₂(001)", "what": "A dielectric film's permittivity, and the inverse capacitance of its ideal interface, calculated in r²SCAN+rVV10", "check_against_measurements": "The interface capacitance from this method failed its check against measurements, so it is only an ideal, abrupt interface's and shouldn't be taken for a real device's. On six measured capacitors it did worse than guessing, being about 60 m²/F too low for two of amorphous Al₂O₃, for which sapphire stood in, and from 7 too low to 9 too high for the others. The permittivities were far better than guessing, but also missed the bars that were set beforehand: the static one through a few crystals with soft modes, and the electronic one narrowly.", "cell": {"method": "Both lattices are from r²SCAN+rVV10 in VASP, and the electrode is strained to fit the film. This is the pair's smallest fit, whose faces needn't be those that would grow. The learned potential PET-MAD, with D3's dispersion, relaxed 64 placings and chose the endings and how the two lie. r²SCAN+rVV10 in our DFT code then relaxed the stack to 0.01 eV/Å, within any symmetry that it nearly had, and with the electrode's last 3 Å held where that potential left it. The DFT runs have no spin. It wasn't searched for unstable modes, and nothing tests whether the two would react.", "film": {"bulk_lattice_lengths_A": [4.954, 4.954, 6.855], "atoms": 45, "thickness_between_outer_atoms_A": 24.0, "plane_at_the_interface_before_relaxing": "1 Si and 1 O"}, "electrode": {"bulk_lattice_lengths_A": [4.912, 4.912, 2.706], "atoms": 27, "thickness_between_outer_atoms_A": 10.8, "plane_at_the_interface_before_relaxing": "1 Mo and 2 O", "strain_in_the_plane": "+0.9% and +0.9%"}, "shortest_distance_across": "1.63 Å, from the electrode's O to the film's Si"}, "definitions": "The permittivity is along the film's normal. For a film of thickness t, 1/C per area is t/(ε ε₀) plus this one interface's inverse capacitance, and a capacitor's other interface adds its own. t counts from where the film would begin if all its atoms had the density of its middle, and each Å by which that plane is moved into the film adds 11.29/ε m²/F. A negative value only means that the film acts thinner than t. The added oxide thickness is the same quantity in Å of SiO₂. The electrode's imperfect screening is included. A small part of that, the Fermi level's rise within its bands, was worked out from its levels outside the program. Here t counts from 0.40 Å above the electrode's highest atom. Our DFT code's own output counts t from the input's dielectric_boundary, midway between the two sides, and lacks that small part, so it prints another value.", "with_relaxed_ions": {"method": "r²SCAN+rVV10, on 5×5 k-points with 0.15 eV of Gaussian smearing. A charged sheet over the film draws in 3×10¹² electrons per cm², and the values come from a straight line through the potential's change in the film. The ions relax in its field, at 0 K, with the film free along its normal and in shear but clamped in its plane. Constant forces cancel those that the first relaxation left.", "program": "Our DFT code (PAW, 500 eV)", "known_error": "The permittivity was a median of 4% from measurements at room temperature, on 39 crystals, but four of the five measured above 30 came out 18 to 110% too high. The inverse capacitance failed its check, and in trials on about 40 stacks a thicker film, a tighter relaxation or an electrode's finer k-mesh moved it by up to 0.8 m²/F, but for one that then fell into another structure.", "errors_from_the_lines_bend_and_any_leak_alone": {"permittivity": 0.004, "inverse_capacitance_m2_per_F": 0.04}, "static_permittivity": 3.86, "inverse_interface_capacitance_m2_per_F": -0.9, "added_oxide_thickness_A": -0.3}, "with_frozen_ions": {"method": "r²SCAN+rVV10, on 5×5 k-points with 0.15 eV of Gaussian smearing. A charged sheet over the film draws in 3×10¹² electrons per cm², and the values come from a straight line through the potential's change in the film. The ions are frozen.", "program": "Our DFT code (PAW, 500 eV)", "known_error": "The permittivity was 5% too high on average, against 36 measured crystals. This inverse capacitance wasn't compared with measurements. A k-mesh twice as fine moved it by up to 0.3 m²/F on ten electrodes. VASP repeated it within 0.5 on five of the six stacks that had a value in both codes.", "errors_from_the_lines_bend_and_any_leak_alone": {"permittivity": 0.0008, "inverse_capacitance_m2_per_F": 0.02}, "electronic_permittivity": 2.25, "inverse_interface_capacitance_m2_per_F": 0.2, "added_oxide_thickness_A": 0.1}, "bulk_crystal": {"method": "The dielectric response of the film's bulk crystal in r²SCAN+rVV10, along the film's normal, at 0 K and in a fixed cell", "program": "our DFT code", "known_error": "Against measurements, the electronic value was 5% too high on average (41 crystals). The static one was a median of 5% off (43), but up to 60% too high where a mode is soft, and over three times too high in rutile.", "pressure_at_this_lattice_GPa": -0.6, "static_permittivity": 3.85, "electronic_permittivity": 2.24}, "structure": {"about": "As relaxed above. The first 45 atoms are the film's.", "cell_in_the_plane_A": [[4.954, 0.0], [0.0, 4.954]], "symbols": "O Si O O Si O O Si O O Si O O Si O O Si O O Si O O Si O O Si O O Si O O Si O O Si O O Si O O Si O O Si O Mo O O Mo O O Mo O O Mo O O Mo O O Mo O O Mo O O Mo O O Mo O O", "positions_A": "4.06 1.36 42.11; 0.41 0.98 41.44; 1.04 4.46 41.31; 1.32 1.95 40.54; 1.48 3.49 40.09; 3.01 3.73 39.65; 0.54 3.79 38.81; 3.95 4.04 38.38; 3.79 0.63 37.94; 3.58 3.11 37.11; 3.40 1.56 36.68; 1.86 1.31 36.26; 4.34 1.24 35.41; 0.92 0.99 34.99; 1.10 4.39 34.56; 1.30 1.92 33.73; 1.49 3.46 33.30; 3.02 3.71 32.88; 0.55 3.79 32.02; 3.96 4.04 31.60; 3.79 0.63 31.17; 3.57 3.11 30.34; 3.40 1.56 29.91; 1.86 1.29 29.49; 4.34 1.25 28.64; 0.92 0.98 28.22; 1.07 4.39 27.78; 1.33 1.91 26.96; 1.47 3.46 26.52; 3.00 3.77 26.11; 0.52 3.73 25.25; 3.95 4.04 24.83; 3.86 0.63 24.38; 3.50 3.11 23.59; 3.42 1.56 23.13; 1.91 1.18 22.71; 4.40 1.37 21.86; 0.95 1.01 21.43; 0.94 4.43 20.90; 1.49 1.96 20.24; 1.53 3.48 19.74; 3.02 3.94 19.39; 0.54 3.58 18.42; 4.03 4.40 18.21; 4.20 1.02 18.15; 0.10 2.24 6.24; 3.75 3.56 6.00; 1.41 0.94 6.00; 2.58 4.72 7.35; 1.20 3.34 7.38; 3.96 1.15 7.38; 0.10 2.24 8.67; 3.67 3.63 8.66; 1.48 0.85 8.66; 2.58 4.72 9.88; 1.18 3.33 10.03; 3.97 1.16 10.03; 0.11 2.22 11.38; 3.62 3.67 11.39; 1.51 0.84 11.38; 2.58 4.72 12.85; 1.15 3.33 12.78; 4.00 1.18 12.77; 0.09 2.27 14.17; 3.65 3.60 14.12; 1.50 0.89 14.09; 2.54 4.73 15.34; 1.17 3.36 15.49; 4.00 1.10 15.45; 0.17 2.07 16.68; 3.62 3.66 16.81; 1.54 0.91 16.69"}, "run_times": ["structure search with the learned potential PET-MAD and D3 (72 atoms): 311 s on 16 vCPUs (AMD EPYC).", "r²SCAN+rVV10 relaxation of the stack in our DFT code (72 atoms): 347 s on 16 vCPUs (AMD EPYC).", "r²SCAN+rVV10 gating of the stack with frozen ions in our DFT code (72 atoms): 180 s on 16 vCPUs (AMD EPYC).", "r²SCAN+rVV10 gating of the stack with relaxed ions in our DFT code (72 atoms): 1,088 s on 16 vCPUs (AMD EPYC).", "r²SCAN+rVV10 dielectric response of the bulk crystal in our DFT code (12 atoms): 39 s on 16 vCPUs (AMD EPYC)."]}